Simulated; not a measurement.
{"formula": "TaPtAl", "space_group": "I4mm", "property": "plasma frequency and Fermi velocity", "method": {"name": "r²SCAN", "program": "The DFT code and BoltzTraP2 26.3.1", "known_error": "In our tests on 28 metals, its plasma frequencies missed the measured ones by 13% in the median and were mostly too high, most of all in the magnets Fe and FeSn, at 1.7 and 2.6 times the measured."}, "notes": ["BoltzTraP2 interpolated the bands from 351 irreducible k-points. The sums over the Fermi surface are at 300 K, without spin–orbit coupling. The plasma frequency is Drude's, unscreened. All electrons are taken to have one mean free path λ, which isn't calculated. Correlations that make electrons heavier are left out."], "structure": {"cell": {"a": 2.887, "c": 11.156}, "sites": [["Ta", "2a", 0, 0, 0], ["Pt", "2a", 0, 0, 0.3178], ["Al", "2a", 0, 0, 0.6718]], "relaxed_in": "r²SCAN", "starting_structure": "a calculated one from the Alexandria database"}, "values": {"plasma_frequency_eV": 3.7, "rms_fermi_velocity_1e5_m_per_s": 4.77, "resistivity_times_mean_free_path_1e-16_ohm_m2": 20.5, "lowest_plasma_frequency_eV": 3.68, "highest_plasma_frequency_eV": 3.71, "resistivity_times_mean_free_path_along_best_axis_1e-16_ohm_m2": 17.6, "resistivity_times_mean_free_path_along_worst_axis_1e-16_ohm_m2": 30.5}, "ground_state": {"method": "r²SCAN", "program": "dft", "energy_above_hull_meV_per_atom": 77, "magnetic_order": "none"}, "notes_on_the_results": {"notes": ["The plasma frequency is 3.71 eV in the ab plane and 3.68 along c, with a root mean square of 3.70. On their own k-mesh, these sums have 0.36 states per eV and atom at the Fermi level.", "The resistivity times λ is 17.6 × 10⁻¹⁶ Ω m² in the ab plane and 30.5 along c, with a harmonic mean of 20.5."]}, "run_times": {"this_property": ["r²SCAN single point with band energies, 3 runs (3 atoms, 1,125 k-points): from 10 s (bands at 161 k-points) to 19 s (bands at 320 k-points) on 4 vCPUs (Intel Xeon), summing to 42 s.", "BoltzTraP2, band interpolation and Boltzmann transport, 2 runs (3 atoms, 2 bands): 5 s (161 irreducible k-points) and 6 s (351 irreducible k-points) on 4 vCPUs (AMD EPYC).", "Together these used 3.5 vCPU-minutes."]}}